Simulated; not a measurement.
{"material": "amorphous SiO₂/largely crystalline HfO₂ with an oxide layer of 50% Ba and 50% Ca", "family": "dipole layers between amorphous silica and largely crystalline hafnia", "design": {"dopant": "Ca", "codopant": "Ba", "share": 50}, "added_cations_1e14_per_cm2": {"Ba": 3.63, "Ca": 3.63}, "method": "Learned potentials made this structure. NEP89 quenched the two films, and PET-MAD relaxed them, and then, with every mass set to 25 u, melted the middle of the stack at 5000 K, held it at 3200 K for 4.5 ps, cooled it to 1400 K in 9 ps and then to 100 K, and relaxed it. r²SCAN at 500 eV (PAW, Γ point, dipole correction) then relaxed it for up to 12 steps, towards 0.12 eV/Å. Atoms tagged 0 stayed where the potentials put them, and those tagged 2 moved as one body. The undoped stacks' and crystalline oxides' values were calculated beforehand in the DFT code, with the same PAW files. A threshold shift is the vacuum step of a blank, which is the same stack with a layer of HfO₂, less this stack's.", "check_against_measurements": "This method missed its check: for six elements, differences between mean shifts were 0.32 V off, where 0.25 was allowed and predicting no change gives 0.44. That supports a large change's direction, and not its size. The other quantities are unchecked. No measured shift was compared for Ba. No measured shift was compared for Ca.", "limits": "There is no silicon channel, gate metal or fixed charge, and the layer was put at the interface by hand. The potentials have no explicit long-range electrostatics. PET-MAD's energies favour large dipoles more than r²SCAN's do, so it probably exaggerates differences between layers. The slab's free faces can set its gap. The melt's height is fixed by an assumed volume for each oxide, which the added thickness mostly repeats.", "note": "This is one small glass. Its step scatters from glass to glass by 0.6 to 1.2 V, depending on the layer, so only the mean of many is a prediction. A state's shares are as the DFT code divides it among the atoms, and another division would give other shares.", "zero_of_the_shifts": "The blank only adds HfO₂ to HfO₂, which should shift nothing, yet its vacuum step lies 0.26 ± 0.05 V from that of the stack with no layer, for an unknown cause. So the zero of these shifts is unsure by about that much, and those from the blank were mostly more negative than the measured ones.", "threshold_shift_of_all_cells_V": {"mean": -1.093, "standard_error": 0.077, "cells": 128, "mean_from_the_stack_with_no_layer": -0.828}, "r2SCAN": {"vacuum_step_hafnia_less_silica_eV": -1.094, "slab_gap_eV": 4.1, "highest_filled_state_shares": {"Si": 0.0, "O": 0.94, "Hf": 0.05, "Ba": 0.0, "Ca": 0.0}, "lowest_empty_state_shares": {"Si": 0.03, "O": 0.52, "Hf": 0.14, "Ba": 0.26, "Ca": 0.05}, "threshold_shift_V": -0.298, "largest_force_left_eV_per_angstrom": 0.099, "dopants": {"Ba": {"effective_coordination_number": 5.77, "oxygen_bond_angstrom": 2.749, "share_of_its_oxygens_on_Si": 0.35, "share_of_its_oxygens_on_Hf": 0.65}, "Ca": {"effective_coordination_number": 4.72, "oxygen_bond_angstrom": 2.33, "share_of_its_oxygens_on_Si": 0.41, "share_of_its_oxygens_on_Hf": 0.59}}, "Si_O_Si_bridges": 46, "oxygens_on_one_Si": 5, "O_O_bonds": 0}, "structure_from_the_learned_potentials": {"cell_angstrom": [10.5, 10.5, 29.0], "elements": "Si O O O O O O O O O Si Si O Si O O O O O Si O O Si Si Si O O Si O O O O O Si Si Si Si O O O Si O Si O O Si O Si O O O O O O O Si Si O O Si O Si Si O O Si O O O O O Si Hf Hf O Hf Hf O O O Hf O Hf O O O O O O O O O O O Hf Hf O O O O O O O O O O O Hf O O O Hf O Hf Hf O Hf O O Hf O Hf Hf O O Hf O O Hf O O Hf Hf O Hf O O O Hf O Hf O O Hf Ba O Ca O Ca Ca O O O Ca O Ba O O Ba Ba", "tags": "0100100000001111101000011001101000111101010101101010101100100110000111101112121222122222222111221122211212211212121112121222111221112121111212211111111111111111", "positions_angstrom": [[1.001, 0.464, 6.154], [0.865, 9.196, 9.816], [0.733, 9.462, 5.528], [10.414, 1.648, 5.813], [4.496, 0.004, 12.908], [9.079, 9.995, 8.492], [3.467, 5.588, 7.367], [7.79, 6.24, 5.166], [2.524, 7.428, 5.541], [0.857, 7.606, 7.479], [3.625, 1.691, 6.618], [9.263, 5.832, 5.749], [6.268, 1.848, 12.224], [4.311, 9.451, 11.682], [6.095, 4.196, 10.991], [7.545, 4.306, 12.886], [3.547, 7.764, 15.967], [1.061, 4.887, 7.716], [0.951, 10.341, 12.13], [0.24, 6.236, 8.109], [2.949, 3.075, 7.105], [9.174, 3.035, 7.846], [0.988, 7.881, 5.877], [7.681, 4.988, 11.368], [2.43, 3.814, 11.084], [4.939, 6.402, 5.218], [7.831, 2.153, 5.788], [0.598, 1.387, 11.519], [0.126, 6.433, 9.671], [4.55, 7.909, 7.298], [4.964, 2.019, 9.906], [6.599, 3.22, 7.846], [0.977, 0.293, 7.76], [2.572, 4.368, 7.979], [6.189, 2.602, 10.78], [0.059, 10.389, 9.025], [0.188, 6.098, 11.226], [7.444, 8.94, 10.331], [10.41, 6.859, 5.156], [5.431, 8.329, 11.962], [3.802, 6.824, 6.333], [7.61, 2.286, 10.026], [9.294, 2.764, 6.222], [8.19, 4.702, 9.759], [5.089, 1.95, 5.95], [6.447, 7.749, 10.856], [2.853, 4.191, 9.557], [7.906, 3.385, 8.823], [1.86, 2.275, 11.02], [3.947, 0.714, 7.851], [5.169, 1.984, 14.535], [9.305, 6.053, 7.373], [10.314, 1.047, 10.132], [6.349, 5.993, 7.328], [1.287, 4.945, 11.537], [5.772, 0.896, 13.526], [7.565, 9.588, 8.822], [6.233, 4.165, 5.391], [0.589, 7.563, 11.919], [6.339, 5.727, 5.721], [6.504, 0.295, 8.596], [4.973, 0.621, 9.089], [1.29, 8.929, 11.346], [2.498, 0.951, 5.706], [7.126, 8.416, 7.803], [6.422, 2.822, 6.259], [9.533, 4.225, 5.497], [7.143, 6.541, 11.617], [5.618, 7.177, 9.598], [3.416, 3.885, 12.312], [4.486, 10.014, 10.174], [5.906, 7.376, 8.033], [1.68, 4.534, 18.718], [8.951, 3.601, 19.662], [0.156, 4.548, 20.216], [8.86, 7.168, 23.415], [5.628, 8.355, 19.67], [1.856, 8.422, 21.83], [1.64, 8.769, 17.826], [1.859, 0.448, 22.025], [3.608, 9.834, 22.314], [5.358, 8.422, 21.832], [5.222, 3.65, 19.62], [0.112, 6.018, 23.838], [3.608, 3.212, 23.785], [8.859, 5.696, 22.029], [0.109, 8.458, 23.787], [5.357, 3.172, 21.829], [7.104, 3.21, 23.785], [7.108, 8.461, 23.79], [3.61, 0.771, 23.839], [3.513, 4.377, 20.218], [5.626, 9.664, 18.095], [3.842, 4.529, 15.29], [3.609, 4.583, 22.314], [0.109, 9.833, 22.317], [7.123, 9.742, 20.212], [5.337, 4.608, 17.848], [0.109, 3.21, 23.783], [7.108, 0.771, 23.844], [1.859, 3.173, 21.829], [5.026, 7.16, 18.193], [8.598, 1.72, 19.285], [3.609, 6.021, 23.841], [3.565, 9.039, 19.75], [8.858, 8.423, 21.832], [5.36, 0.447, 22.025], [8.922, 8.616, 19.645], [7.135, 0.193, 14.003], [5.358, 5.697, 22.026], [0.013, 3.214, 18.15], [7.108, 9.833, 22.319], [10.379, 8.315, 15.398], [1.86, 7.168, 23.412], [7.105, 0.646, 18.474], [8.13, 4.195, 17.863], [4.37, 5.966, 16.496], [8.858, 0.446, 22.03], [8.596, 9.643, 18.002], [5.359, 1.918, 23.413], [7.063, 4.416, 20.18], [8.858, 1.919, 23.414], [5.358, 7.168, 23.415], [7.107, 6.022, 23.839], [2.768, 3.108, 17.971], [1.684, 8.016, 19.759], [0.174, 9.586, 20.213], [0.109, 0.771, 23.839], [1.86, 1.92, 23.412], [2.405, 6.401, 19.012], [6.255, 6.159, 15.914], [0.206, 7.234, 17.035], [7.107, 4.584, 22.314], [10.319, 7.271, 19.09], [0.11, 4.584, 22.313], [3.299, 0.258, 16.69], [5.519, 1.882, 18.821], [7.546, 1.429, 16.682], [7.127, 5.924, 17.788], [1.861, 5.698, 22.022], [9.189, 2.686, 16.697], [3.605, 8.462, 23.784], [8.858, 3.172, 21.83], [3.721, 9.042, 17.469], [8.392, 6.283, 14.337], [10.397, 2.118, 12.727], [4.468, 2.372, 16.66], [2.856, 8.74, 11.739], [8.657, 10.042, 15.757], [5.221, 4.029, 13.446], [9.334, 5.556, 11.854], [7.356, 7.215, 19.411], [8.758, 6.704, 16.924], [8.396, 2.35, 13.487], [10.298, 1.115, 16.052], [1.431, 4.079, 14.404], [1.165, 5.516, 16.84], [9.315, 3.76, 15.1], [1.73, 9.962, 14.757], [1.248, 0.976, 18.502]]}, "structure_after_r2SCAN": {"cell_angstrom": [10.5, 10.5, 29.0], "elements": "Si O O O O O O O O O Si Si O Si O O O O O Si O O Si Si Si O O Si O O O O O Si Si Si Si O O O Si O Si O O Si O Si O O O O O O O Si Si O O Si O Si Si O O Si O O O O O Si Hf Hf O Hf Hf O O O Hf O Hf O O O O O O O O O O O Hf Hf O O O O O O O O O O O Hf O O O Hf O Hf Hf O Hf O O Hf O Hf Hf O O Hf O O Hf O O Hf Hf O Hf O O O Hf O Hf O O Hf Ba O Ca O Ca Ca O O O Ca O Ba O O Ba Ba", "tags": "0100100000001111101000011001101000111101010101101010101100100110000111101112121222122222222111221122211212211212121112121222111221112121111212211111111111111111", "positions_angstrom": [[1.001, 0.464, 6.154], [0.862, 9.195, 9.804], [0.733, 9.462, 5.528], [10.414, 1.648, 5.813], [4.479, 0.047, 12.902], [9.079, 9.995, 8.492], [3.467, 5.588, 7.367], [7.79, 6.24, 5.166], [2.524, 7.428, 5.541], [0.857, 7.606, 7.479], [3.625, 1.691, 6.618], [9.263, 5.832, 5.749], [6.243, 1.891, 12.2], [4.309, 9.486, 11.683], [6.094, 4.243, 10.956], [7.544, 4.339, 12.857], [3.57, 7.938, 15.864], [1.061, 4.887, 7.716], [0.943, 10.342, 12.106], [0.24, 6.236, 8.109], [2.949, 3.075, 7.105], [9.174, 3.035, 7.846], [0.988, 7.881, 5.877], [7.684, 5.016, 11.342], [2.433, 3.807, 11.076], [4.939, 6.402, 5.218], [7.831, 2.153, 5.788], [0.606, 1.388, 11.506], [0.14, 6.438, 9.667], [4.55, 7.909, 7.298], [4.963, 2.052, 9.881], [6.599, 3.22, 7.846], [0.977, 0.293, 7.76], [2.572, 4.368, 7.979], [6.173, 2.647, 10.768], [0.058, 10.39, 9.025], [0.202, 6.094, 11.221], [7.445, 8.958, 10.334], [10.41, 6.859, 5.156], [5.426, 8.361, 11.96], [3.802, 6.824, 6.333], [7.602, 2.308, 10.033], [9.294, 2.764, 6.222], [8.194, 4.714, 9.736], [5.089, 1.95, 5.95], [6.44, 7.774, 10.856], [2.857, 4.191, 9.552], [7.906, 3.385, 8.823], [1.873, 2.264, 11.005], [3.947, 0.714, 7.851], [5.128, 2.074, 14.491], [9.305, 6.053, 7.373], [10.312, 1.056, 10.121], [6.349, 5.993, 7.328], [1.292, 4.936, 11.532], [5.74, 0.971, 13.508], [7.565, 9.588, 8.822], [6.233, 4.165, 5.391], [0.602, 7.563, 11.906], [6.339, 5.727, 5.721], [6.504, 0.295, 8.596], [4.978, 0.642, 9.089], [1.294, 8.931, 11.332], [2.498, 0.951, 5.706], [7.126, 8.416, 7.803], [6.422, 2.822, 6.259], [9.533, 4.225, 5.497], [7.159, 6.573, 11.599], [5.613, 7.195, 9.598], [3.429, 3.871, 12.292], [4.497, 10.042, 10.178], [5.906, 7.376, 8.033], [1.682, 4.713, 18.669], [8.939, 3.796, 19.582], [0.129, 4.778, 20.127], [8.843, 7.421, 23.329], [5.62, 8.565, 19.579], [1.839, 8.675, 21.745], [1.636, 8.941, 17.715], [1.842, 0.7, 21.939], [3.592, 10.087, 22.228], [5.341, 8.675, 21.747], [5.214, 3.842, 19.552], [0.095, 6.271, 23.752], [3.592, 3.464, 23.7], [8.842, 5.948, 21.943], [0.092, 8.711, 23.701], [5.34, 3.424, 21.743], [7.088, 3.463, 23.699], [7.091, 8.713, 23.704], [3.593, 1.024, 23.753], [3.504, 4.594, 20.124], [5.627, 9.861, 17.998], [3.873, 4.675, 15.235], [3.592, 4.836, 22.228], [0.092, 10.086, 22.231], [7.104, 9.967, 20.125], [5.333, 4.806, 17.792], [0.092, 3.462, 23.698], [7.091, 1.024, 23.758], [1.842, 3.426, 21.743], [5.019, 7.355, 18.108], [8.576, 1.918, 19.208], [3.592, 6.273, 23.756], [3.544, 9.243, 19.629], [8.841, 8.675, 21.747], [5.344, 0.699, 21.939], [8.913, 8.827, 19.574], [7.107, 0.28, 13.989], [5.341, 5.95, 21.94], [0.013, 3.379, 18.096], [7.091, 10.086, 22.233], [10.364, 8.452, 15.33], [1.843, 7.42, 23.327], [7.095, 0.837, 18.395], [8.134, 4.379, 17.77], [4.39, 6.142, 16.413], [8.841, 0.699, 21.944], [8.588, 9.838, 17.925], [5.342, 2.171, 23.327], [7.049, 4.648, 20.084], [8.842, 2.171, 23.328], [5.341, 7.421, 23.329], [7.09, 6.274, 23.753], [2.759, 3.297, 17.877], [1.675, 8.228, 19.678], [0.164, 9.804, 20.123], [0.092, 1.023, 23.754], [1.843, 2.172, 23.326], [2.373, 6.598, 18.938], [6.27, 6.316, 15.842], [0.203, 7.388, 16.976], [7.09, 4.836, 22.228], [10.301, 7.492, 19.014], [0.093, 4.836, 22.228], [3.289, 0.442, 16.604], [5.513, 2.073, 18.756], [7.542, 1.606, 16.599], [7.122, 6.11, 17.74], [1.844, 5.95, 21.937], [9.188, 2.836, 16.645], [3.588, 8.714, 23.698], [8.841, 3.425, 21.745], [3.726, 9.218, 17.367], [8.43, 6.361, 14.294], [10.417, 2.12, 12.721], [4.469, 2.526, 16.612], [2.86, 8.763, 11.715], [8.65, 10.169, 15.7], [5.224, 4.118, 13.422], [9.339, 5.562, 11.825], [7.341, 7.437, 19.333], [8.751, 6.875, 16.868], [8.403, 2.404, 13.463], [10.309, 1.27, 15.999], [1.481, 4.05, 14.426], [1.156, 5.675, 16.763], [9.328, 3.868, 15.027], [1.706, 10.089, 14.722], [1.245, 1.136, 18.397]]}, "run_times": ["melt and quench of 2 cells with the learned potential PET-MAD, 64 runs (160 atoms): 1,966 to 6,242 s each on 4 vCPUs (AMD EPYC, Intel Xeon).", "r²SCAN relaxation, 128 runs (160 atoms): 118 to 1,112 s each on 16 vCPUs (AMD EPYC, Intel Xeon).", "HSE06 single point, 4 runs (160 atoms): 519 to 1,405 s each on 16 vCPUs (AMD EPYC, Intel Xeon)."]}